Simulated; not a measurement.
{"formula": "Fe", "space_group": "Im-3m", "property": "the elastic constants, and the bulk, shear and Young's moduli", "method": {"name": "small strains, starting from the crystal as relaxed in PBE+D3", "program": "our DFT code", "run_in": "PBE+D3", "as_run": ["Our DFT code strained the relaxed crystal, in PBE+D3."], "in_general": "The cell is strained slightly along each independent direction, its atoms are relaxed, and the elastic constants are read from the stresses, in the ground state's own method and magnetic order. The moduli are Hill's means for a dense polycrystal at 0 K. They say how a perfect crystal gives at first, and nothing of when it yields or breaks. Our DFT code, VASP or ABINIT gives the forces and stresses, and our own scripts fit the constants to them. Outside our DFT code they also relax the atoms, and they correct VASP's stress for its cutoff."}, "notes": ["Our DFT code strained the relaxed crystal, in PBE+D3."], "values": {"bulk_modulus_in_GPa": 213, "shear_modulus_in_GPa": 99, "Young's_modulus_in_GPa": 258}, "structure": {"cell": {"a": 2.807}, "sites": [["Fe", "2a", 0, 0, 0]], "relaxed_in": "PBE+D3", "starting_structure": "a measured one from the Crystallography Open Database"}, "notes_on_the_results": {"notes": ["Elastic constants in GPa (atoms relaxed under strains of about 2%): C₁₁ = 309, C₁₂ = 165, C₄₄ = 123.", "A polycrystal, by Hill's mean: bulk modulus 213 GPa, shear modulus 99.4 GPa, Young's modulus 258 GPa, Poisson's ratio 0.30."]}, "run_times": {"this_calculation": ["Our DFT code, PBE+D3 relaxation in a fixed cell for the elastic constants, 2 runs (1 atom, 33×33×33 k-mesh, spin-polarised, 1 step): 11 to 12 s each on 16 vCPUs (AMD EPYC).", "Our DFT code, PBE+D3 relaxation in a fixed cell for the elastic constants (1 atom, 33×33×33 k-mesh, spin-polarised, 1 step): 5 s on 4 vCPUs (AMD EPYC).", "Together these used 6.5 vCPU-minutes."]}}